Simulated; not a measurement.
{"formula": "MgSn4Te5", "space_group": "R-3m", "property": "Mössbauer parameters", "of": {"nucleus": "119Sn"}, "method": {"name": "r²SCAN+rVV10", "program": "dft", "known_error": "These runs use's own PAW data, which differ from the ground state's."}, "notes": ["The parameters are for atoms at rest. Velocities are for the γ ray of 23.87 keV. The splitting has the sign of eQVzz, for the excited level's tabulated quadrupole moment Q of −132 mb (Stone, IAEA, INDC(NDS)-0833, 2021). A site's number counts its element's sites in the structure's order.", "The isomer shift is against CaSnO₃ or SnO₂, from the density at the nucleus by a straight line that is fitted to the measured shifts of 27 sites. How well it ranks similar crystals hasn't been tested.", "Spin–orbit coupling is left out, which can move the gradients at and beside Sn and Te. In our tests it moved some heavy elements' by next to nothing, and Bi's in Bi₂Se₃ by over half."], "caution": "The crystal's structure or ground state is in some doubt; see the notes after the results.", "structure": {"cell": {"a": 4.434, "c": 54.104}, "sites": [["Mg", "3a", 0, 0, 0], ["Sn", "6c", 0, 0, 0.2007], ["Sn", "6c", 0, 0, 0.3981], ["Te", "3b", 0, 0, 0.5], ["Te", "6c", 0, 0, 0.0985], ["Te", "6c", 0, 0, 0.3037]], "relaxed_in": "r²SCAN+rVV10", "starting_structure": "a calculated one from the Alexandria database"}, "values": {"sites": {"Sn1": {"isomer_shift_mm_per_s": 3.52, "quadrupole_splitting_mm_per_s": -0.01, "Vzz_1e21_V_per_m2": 0.176, "asymmetry": 0, "Vzz_axis": "along c"}, "Sn2": {"isomer_shift_mm_per_s": 3.6, "quadrupole_splitting_mm_per_s": -0.02, "Vzz_1e21_V_per_m2": 0.26, "asymmetry": 0, "Vzz_axis": "along c"}}, "mean_isomer_shift_mm_per_s": 3.56}, "ground_state": {"method": "r²SCAN+rVV10", "program": "dft", "energy_above_hull_meV_per_atom": 26, "magnetic_order": "none"}, "notes_on_the_results": {"notes": ["By Löwdin's projections in the DFT code, Sn1's valence shell holds 1.88 s and 1.96 p electrons, of which the p orbital along the axis of Vzz holds 0.65 electrons, and the two across it 0.65 each on average; Sn2's valence shell holds 1.90 s and 1.91 p electrons, of which the p orbital along the axis of Vzz holds 0.64 electrons, and the two across it 0.64 each on average. These counts move charge from anions to cations, so they compare only between sites with like neighbours, and to about 0.03 electron. In our tests an imbalance of under 0.2 electron followed the gradient poorly. In a few test crystals an s electron was worth about +3.6 mm/s of shift, and a p electron −0.4.", "The remaining notes are on the crystal's structure and ground state.", "The ground state's bands, in r²SCAN+rVV10, touch or overlap only slightly, and that functional can close a real gap."]}, "run_times": {"this_property": ["r²SCAN+rVV10 single point with electric field gradients (10 atoms, 1,568 k-points): 2.2 min on 4 vCPUs (Intel Xeon).", "r²SCAN+rVV10 single point with electric field gradients on a coarser k-mesh as a check (10 atoms, 675 k-points): 86 s on 4 vCPUs (Intel Xeon).", "r²SCAN+rVV10 single point (10 atoms, 169 k-points): 30 s on 4 vCPUs (AMD EPYC).", "Together these used 17 vCPU-minutes."]}}